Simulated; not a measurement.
{"formula": "Pb2NbO2(SeO3)2Cl", "space_group": "P2_1", "property": "relaxed structure and ground state", "method": {"name": "r²SCAN+D3", "program": "dft", "in_general": "The crystal is relaxed with density functional theory in a plane-wave PAW code, using r²SCAN+D3, with spin. That is r²SCAN, a meta-GGA functional, with the D3(BJ) correction for dispersion forces. DFT starts from a learned potential's guess (PET-MAD or PET-OMat) where that lies near the starting structure, and from the starting structure too where the guess goes far. A few collinear magnetic orders are tried wherever a moment survives, and the relaxation keeps the starting symmetry unless such an order lowers it. All this is at 0 K, for perfectly ordered crystals, without zero-point energy, spin–orbit coupling or a Hubbard U. D3 adds an attraction between pairs of atoms, whose strength goes by their elements and their numbers of neighbours. It is used with Becke–Johnson damping and without its three-body term. D4 has one, but its pair terms differ too, since they depend on charges and have other fitted numbers. In the binding between layers, chains or molecules, that difference outweighed the triples in about half of 38 crystals that we compared. For some elements the pairs' strength can change abruptly with the number of neighbours, which put steps of up to 75 meV per atom in the energies of their measured crystals as we scaled the cells. Such steps turned up with Cr, Mn, Fe, Co, Ni, Ge, Mo, Tc, Ru, Pd, In, Sn, W, Re, Tl and Pb, though seldom with some of them.", "caveats": ["Spin–orbit coupling, which is left out, may narrow this gap. In our tests on 186 insulators with lead, pooled over methods from PBE and r²SCAN to hybrids and G₀W₀, it took 0.3 eV off the gap in the median, and up to 1.4."]}, "notes": ["The dispersion term of r²SCAN+D3 can change abruptly with an atom's number of neighbours. As we scaled measured crystals' cells, this put steps of up to 6 meV per atom in the energies of some with Pb. We didn't check this crystal or its elements' references for such a step. One could make its cell and energy wrong."], "values": {"volume_Å3_per_atom": 16.37, "density_g_per_cm3": 6.01, "formation_energy_eV_per_atom": -1.592, "band_gap_eV": 2.76, "least_direct_gap_eV": 2.86, "magnetic_order": "none"}, "structure": {"cell": {"a": 8.505, "b": 5.408, "c": 10.73, "beta": 111.78}, "sites": [["Pb", "2a", 0.1847, 0, 0.2007], ["Pb", "2a", 0.3053, 0.4581, 0.5194], ["Nb", "2a", 0.3414, 0.4567, 0.9325], ["Se", "2a", 0.116, 0.9578, 0.7962], ["Se", "2a", 0.4862, 0.4503, 0.2739], ["Cl", "2a", 0.1327, 0.9346, 0.4516], ["O", "2a", 0.0918, 0.4054, 0.2664], ["O", "2a", 0.1215, 0.2299, 0.8825], ["O", "2a", 0.1747, 0.7463, 0.9281], ["O", "2a", 0.3199, 0.386, 0.1289], ["O", "2a", 0.3286, 0.521, 0.7668], ["O", "2a", 0.4208, 0.7037, 0.3351], ["O", "2a", 0.4406, 0.2261, 0.3704], ["O", "2a", 0.4656, 0.146, 0.9604]], "relaxed_in": "r²SCAN+D3", "starting_structure": "a measured one from the Crystallography Open Database", "before_relaxation": {"space_group": "P2_1", "cell": {"a": 8.511, "b": 5.415, "c": 10.73, "beta": 111.75}, "sites": [["Pb", "2a", 0.1832, 0, 0.1984], ["Pb", "2a", 0.3039, 0.458, 0.5168], ["Nb", "2a", 0.341, 0.4547, 0.9334], ["Se", "2a", 0.1165, 0.9561, 0.7982], ["Se", "2a", 0.4852, 0.449, 0.2735], ["Cl", "2a", 0.1339, 0.9346, 0.4528], ["O", "2a", 0.0914, 0.4043, 0.267], ["O", "2a", 0.1236, 0.2253, 0.8846], ["O", "2a", 0.174, 0.7423, 0.9293], ["O", "2a", 0.3194, 0.3875, 0.1291], ["O", "2a", 0.3281, 0.5164, 0.7678], ["O", "2a", 0.4209, 0.701, 0.3358], ["O", "2a", 0.44, 0.2256, 0.3682], ["O", "2a", 0.4679, 0.1475, 0.9633]]}}, "measured": ["Measured at an unlisted temperature: a = 8.511 Å, b = 5.415 Å, c = 10.730 Å and β = 111.75° (Cao et al., Chemical Communications, 2013; COD 7109946). The relaxed volume is 0.2% smaller. In the measured cell, the relaxed fractional coordinates put every atom within 0.04 Å of its measured place."], "notes_on_the_results": {"notes": ["Relaxed Pb₂NbO₂(SeO₃)₂Cl: space group P2_1, 28 atoms in the primitive cell, 16.37 Å³ per atom, 6.01 g/cm³", "Neighbours: Pb1 has 5 O at 2.52 to 2.83 Å and 1 Cl at 2.91 Å [2 more O at 3.14 to 3.20 Å]. Pb2 has 6 O at 2.50 to 2.84 Å and 2 Cl at 2.92 and 3.15 Å. Nb has 6 O at 1.77 to 2.22 Å [NbO₆ octahedron, uneven bonds, angles 76 to 103°]. Se1 and Se2 have 3 O at 1.67 to 1.74 Å [SeO₃ trigonal pyramid]. Cl has 3 Pb (1 at 2.91, 1 at 2.92 and 1 at 3.15 Å). O1 has 1 Se at 1.67 Å and 2 Pb at 2.52 and 2.66 Å. O2 and O4 have 1 Se at 1.71 to 1.73 Å, 1 Nb at 2.13 to 2.22 Å (Se–O–Nb 118 to 120°) and 1 Pb at 2.63 to 2.83 Å. O3 has 1 Se at 1.74 Å and 1 Nb at 2.10 Å (Se–O–Nb 120°). O5 has 1 Nb at 1.77 Å and 1 Pb at 2.61 Å (Nb–O–Pb 161°). O6 and O7 have 1 Se at 1.70 to 1.73 Å and 3 Pb at 2.50 to 2.84 Å. O8 has 2 Nb at 1.91 and 1.95 Å (148° apart). The shortest Pb–Se distance is 3.41 Å and Nb–Nb 3.71 Å.", "Formation energy: −1.592 eV per atom, from fcc Pb (space group Fm-3m), bcc Nb (space group Im-3m), trigonal Se (space group P3_121), Cl₂ molecules and O₂ molecules.", "Magnetism: no moments survive from a start with parallel spins.", "Band gap (r²SCAN+D3): 2.76 eV, indirect, from a point near k = (0, 0.37, 0.5) to Γ. The least direct gap is 2.86 eV, at the zone-boundary point k = (0, 0, 0.5). Spin–orbit coupling, which is left out, may narrow this gap. In our tests on 186 insulators with lead, pooled over methods from PBE and r²SCAN to hybrids and G₀W₀, it took 0.3 eV off the gap in the median, and up to 1.4. Here k is in the reciprocal axes of the conventional cell."]}, "run_times": {"this_calculation": ["The learned potential PET-MAD, first guess at the structure, which DFT may not use (28 atoms): 14 s on 4 vCPUs (AMD EPYC).", "r²SCAN+D3 single point, 2 runs (28 atoms): 32 s (96 k-points) and 39 s (24 k-points, spin-polarised) on 16 vCPUs (Intel Xeon).", "r²SCAN+D3 relaxation (28 atoms, 24 k-points, 9 steps): 33 s on 16 vCPUs (AMD EPYC).", "r²SCAN+D3 single point with band energies, 2 runs (28 atoms, 24 k-points): 22 s (bands at 19 k-points) and 33 s (bands at 58 k-points) on 16 vCPUs (Intel Xeon).", "s-dftd3, D3 dispersion energies at several volumes (28 atoms): 1 s on 4 vCPUs (AMD EPYC).", "Together these used 43 vCPU-minutes."]}}